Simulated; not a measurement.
{"formula": "GeSe", "space_group": "Pnma", "property": "one free layer's structure and bands, and the energy to peel it off the crystal", "method": {"name": "r²SCAN+rVV10, with HSE06 for the gap that is marked so", "program": "dft", "known_error": "In our tests its exfoliation energies lay within the wide scatter of measurements for three crystals and 35% under the one measurement for a fourth, the gaps of 11 monolayers were on average a fifth narrower than tunnelling spectra give on a substrate (which itself narrows them), and the ionisation energies of three dichalcogenides were within 0.15 eV of the usual values on a substrate, so that with the narrow gaps their affinities came out 0.4 to 0.6 eV too large, while wide-gap BN's ionisation energy was 1.5 eV too small. Those tests were all without HSE06."}, "notes": ["X lies along the layer's a, and Y along its b.", "The layer's values leave out spin–orbit coupling.", "The layer was relaxed with about 14 Å of vacuum between its images, keeping its symmetry, and wasn't tested for distortions or unstable vibrations. Its cell is converged to about 0.3% by its stress, with any steps made between relaxations in fixed cells.", "The space group and the ground state are the bulk crystal's, as are the sizes of the errors in the later notes, though their warnings about the method hold for the layer too.", "The remaining notes are on the crystal's structure and ground state.", "A real form can lie above another if it is made at high pressure or temperature. DFT can also misrank two forms, as r²SCAN puts rutile above anatase, and hcp Co above bcc."], "caution": "Some of these results are doubtful; see the notes after them.", "structure": {"free_layer": {"layer_group_in_its_standard_setting": "pm2_1n", "cell": {"a": 3.767, "b": 4.635, "gamma": 90.0}, "columns": ["element", "x", "y", "height_Å"], "atoms": [["Ge", 0.0, 0.0636, -1.295], ["Ge", 0.5, 0.5636, 1.295], ["Se", 0.5, 0.4364, -1.159], ["Se", 0.0, 0.9364, 1.159]], "relaxed_in": "r²SCAN+rVV10"}, "bulk_crystal": {"cell": {"a": 10.957, "b": 3.798, "c": 4.547}, "sites": [["Ge", "4c", 0.1242, 0.25, 0.1164], ["Se", "4c", 0.3518, 0.25, 0.9896]], "relaxed_in": "r²SCAN+rVV10", "starting_structure": "a measured one from the Crystallography Open Database"}}, "values": {"exfoliation_energy_meV_per_Å2": 29.7, "exfoliation_energy_meV_per_atom": 128, "layer_band_gap_eV": 1.62, "layer_gap_is_direct": false, "layer_least_direct_gap_eV": 1.87, "layer_valence_top_at": "a point 0.8 of the way from Γ to Y", "layer_conduction_bottom_at": "a point 0.8 of the way from Γ to X", "layer_band_gap_hse06_eV": 1.92, "layer_ionisation_energy_eV": 5.0, "layer_electron_affinity_eV": 3.38, "layer_magnetic_order": "none", "layer_thickness_between_outermost_nuclei_Å": 2.59, "layer_strain_when_freed_percent": {"least": -0.8, "greatest": 2.0}, "layer_spacing_in_the_crystal_Å": 5.48, "shortest_contact_between_layers_Å": 3.48}, "ground_state": {"method": "r²SCAN+rVV10", "program": "dft", "energy_above_hull_meV_per_atom": 29, "magnetic_order": "none"}, "notes_on_the_results": {"notes": ["Where the edges lie is less sure than the gap, since other valleys may come close.", "In HSE06, by the DFT code, at the same positions and without spin–orbit coupling, the layer's gap is 1.92 eV, indirect by 0.26 eV. The crystal's gap in HSE06 is 1.36 eV.", "The shortest contact between the crystal's layers is Ge–Se, which may be partly a chemical bond, unlike those in the van der Waals crystals of our tests.", "The remaining notes are on the crystal's structure and ground state.", "The crystal lies 29 meV per atom above another structure of this formula, one from Alexandria in space group R-3m.", "At its size, the gap in r²SCAN+rVV10 is typically 20 to 40% too narrow, by our tests, and can be under half the real one."]}, "run_times": {"this_property": ["r²SCAN+rVV10 single point, 8 runs: from 8 s (4 atoms, 30 k-points, cell with vacuum) to 34 s (8 atoms, 90 k-points) on 4 vCPUs, summing to 2.2 min.", "r²SCAN+rVV10 relaxation in a fixed cell, 5 runs (4 atoms, 30 k-points, cell with vacuum): from 25 s to 39 s (both of those: 3 steps) on 4 vCPUs, summing to 2.7 min.", "r²SCAN+rVV10 single point with band energies, 2 runs (4 atoms, 30 k-points, cell with vacuum): 14 s (bands at 36 k-points) and 18 s (bands at 61 k-points) on 4 vCPUs (AMD EPYC).", "HSE06 single point with band energies, 2 runs: 90 s (4 atoms, 36 k-points, bands at 4 k-points) and 1.8 min (8 atoms, 108 k-points, bands at 3 k-points) on 16 vCPUs (AMD EPYC).", "Together these used 74 vCPU-minutes."]}}